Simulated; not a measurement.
{"formula": "Mg2SnGeN4", "space_group": "Pmn2_1", "property": "point defect", "of": {"defect": "Ge on Sn's site"}, "method": {"name": "r²SCAN supercell at one k-point, searched from several starting structures in PBEsol, corrected for its size, and set against HSE06's band edges", "program": "VASP 6.6.1, with our DFT code for the band edges and the permittivity, and pydefect 0.10.1 for the correction", "known_error": "This sort of defect wasn't checked systematically, but donors' levels deeper than 0.1 eV were 0.4 eV from measured ones on average, and anion vacancies' 0.6 eV; formation energies were 0.5 eV off for Schottky and Frenkel pairs, nearly all in halides, and a like calculation of neutral oxygen vacancies was 0.8 eV off."}, "notes": ["Charges from +2 to −2 were calculated, in a supercell of 64 atoms whose images lie 10.3 Å apart. There, at one mean-value k-point, away from Γ, VASP relaxed 17 defect structures with PBEsol, and then, with r²SCAN, the best at each charge that the defect held. A relaxation stops, often at its first step in the second functional, once it is predicted to gain under 4 meV more in the first or 8 meV in the second, and that gain is counted. One that runs out of steps may have up to 50 meV left. The size correction (after Kumagai and Oba) uses a static permittivity of 7.9 to 9.9 by axis.", "An electron that might trap itself beside it wasn't sought. Only the nearest neighbours are listed, so longer bonds may be left out. HSE06 often makes so wide a gap too narrow, by a few tenths of an eV or, in the widest, by over 2 eV, so levels may lie further from one edge or both than is given, and one just inside the true gap may be missed. The edges' error also passes into the formation energies of charged states, and of those with a shallow or localised carrier.", "The remaining notes are on the crystal's structure and ground state.", "The gap in r²SCAN is typically 20 to 30% too narrow, by our tests."], "caution": "Some of these results are doubtful; see the notes after them.", "structure": {"cell": {"a": 6.532, "b": 5.856, "c": 5.329}, "sites": [["Mg", "4b", 0.249, 0.1658, 0], ["Sn", "2a", 0, 0.3462, 0.4962], ["Ge", "2a", 0, 0.6665, 0.9935], ["N", "2a", 0, 0.364, 0.1066], ["N", "2a", 0, 0.6693, 0.6445], ["N", "4b", 0.2337, 0.824, 0.1063]], "relaxed_in": "r²SCAN", "starting_structure": "a calculated one from the Alexandria database"}, "values": {"host_band_gap_eV": 2.73, "stable_charges": [0], "transition_levels": [], "formation_energy_with_fermi_level_at_valence_band_top_eV": {"0": 0.38}, "formation_energy_with_fermi_level_in_mid_gap_eV": 0.38, "growth_for_these_energies": {"chemical_potentials_from_elements_at_0_K_eV": {"Ge": -0.94, "Sn": 0.0}, "in_equilibrium_with": ["the phases into which the crystal would decompose, in its place", "elemental Sn", "solid MgGeN₂ from the Materials Project", "solid MgSnN₂ from the Materials Project", "solid Mg₃N₂ from the Materials Project"]}}, "ground_state": {"method": "r²SCAN", "program": "our DFT code", "energy_above_hull_meV_per_atom": 19, "magnetic_order": "none"}, "notes_on_the_results": {"notes": ["Aligned by the mean electrostatic potential, HSE06's valence-band top lies 0.59 eV below r²SCAN's, and its conduction-band bottom 0.17 eV above r²SCAN's, whose gap is 1.97 eV with the supercell's settings. These values leave out spin–orbit coupling, which hardly changes the ground state's gap. Unless it is said below, a deep level stays put while those edges move, so its depth changes by that edge's shift.", "At a charge of 0, it has 4 N at 1.89 to 1.93 Å, where Sn had 4 N at 2.05 to 2.09 Å. At a charge of +1 the defect has the localised hole. 50% of its orbital is on one N, with 23% in all on two more N nearby. The first N's 2 bonds to Ge, of 1.90 Å, lengthen by 0.05 Å, and its 2 bonds to Mg, of 2.09 Å, lengthen by 0.12 Å.", "By these energies the crystal can't form from N₂ at 1000 K and 1 bar (−1.03 eV for N), so, of the growths that its competing phases allow, the one that needs the least of that gas is taken, whether or not it is the best. These energies put the crystal 19 meV per atom above its competing phases of other formulas, which is within the functional's error, so it is taken as level with them, which narrows the chemical potentials' range or fixes them.", "The following capture's numbers are only for information, and aren't settled, since the energy of one of its two charges isn't. At a charge of +1 the defect can capture an electron from the conduction-band bottom, which frees 2.45 eV. The atoms then move, by 1.6 amu^½ Å in mass-weighted distance, and give 0.63 eV to phonons, so the emission peaks at 1.82 eV. Of that relaxation, 0.17 eV is the correction for the cell's size, mostly for the ions' polarisation beyond it. The motion and its forces are only those within the cell. By the forces that set off that motion, the phonons' mean energy is 57 meV, and so the Huang–Rhys factor is 11. That makes the band 0.44 eV wide at half its height in the cold, and 0.50 eV at 300 K. The two states' parabolas cross 1.3 eV up, which is the classical barrier to capture without light. Any error in HSE06's gap passes into these energies.", "A hole traps itself beside it by 0.28 eV, and in the perfect crystal by perhaps 0.19 eV, so the defect hardly binds it, and the energy and levels at a charge of +1 aren't counted.", "These numbers aren't settled, and are only for information. With the Fermi level at the valence-band top, the formation energy came out at 2.56 eV at a charge of +2 and 0.10 eV at +1. A localised carrier's energy is from an orbital of the distorted cell without it, and moves with its band edge from r²SCAN to HSE06. Counted from the valence-band top, the runs put the level (+1/0) at 0.28 eV."]}, "run_times": {"this_property": ["Our DFT code, r²SCAN single point (16 atoms, 48 k-points): 11 s on 4 vCPUs (AMD EPYC).", "Our DFT code, HSE06 single point with band energies (16 atoms, 54 k-points, bands at 2 k-points): 1.7 min on 16 vCPUs (AMD EPYC).", "Our DFT code, r²SCAN single point with band energies (16 atoms, 108 k-points, bands at 4 k-points): 14 s on 4 vCPUs (AMD EPYC).", "Our DFT code, r²SCAN DFPT Γ-point phonons, permittivity and Born charges with their ground state (16 atoms, 72 k-points, further k-points of its own for the field's response): 74 s on 16 vCPUs (AMD EPYC).", "pydefect, finite-size charge corrections, 18 runs: 2 to 3 s each on 4 vCPUs (Intel Xeon), summing to 39 s.", "Its runs, timed or not, include those on the perfect crystal, and any on an element, but not those behind its hull of competing phases."]}}